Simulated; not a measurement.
{"formula": "CaMg2F6", "space_group": "C2/m", "property": "electric field gradients and quadrupole couplings", "method": {"name": "r²SCAN", "program": "dft", "known_error": "In our tests on 74 crystals, 83 quadrupole couplings of various elements lay typically 10% from the measured ones, and within 25% four times in five, though small ones can be far off."}, "notes": ["The gradients are for atoms at rest. Vzz is the tensor's principal value of largest size. A coupling is the size of eQVzz/h, for the isotope's tabulated quadrupole moment Q (Stone, IAEA, INDC(NDS)-0833, 2021). A site's number counts its element's sites in the structure's order.", "The remaining notes are on the crystal's structure and ground state.", "The gap of a halide in r²SCAN is typically 25 to 35% too narrow, by our tests."], "values": {"sites": {"Ca": {"Vzz_1e21_V_per_m2": 3.67, "asymmetry": 0.28, "isotope": "43Ca", "quadrupole_coupling_size_MHz": 3.62, "highest_NQR_line_MHz": 0.77}, "Mg": {"Vzz_1e21_V_per_m2": 0.6, "asymmetry": 0.59, "Vzz_axis": "towards a neighbouring F", "isotope": "25Mg", "quadrupole_coupling_size_MHz": 2.91, "highest_NQR_line_MHz": 0.823}, "F1": {"Vzz_1e21_V_per_m2": -3.1, "asymmetry": 0.28}, "F2": {"Vzz_1e21_V_per_m2": -3.22, "asymmetry": 0.67}, "F3": {"Vzz_1e21_V_per_m2": -1.99, "asymmetry": 0.46}}}, "structure": {"cell": {"a": 9.929, "b": 3.816, "c": 7.023, "beta": 118.04}, "sites": [["Ca", "2a", 0, 0, 0], ["Mg", "4i", 0.1732, 0, 0.5976], ["F", "4i", 0.0158, 0, 0.69], ["F", "4i", 0.2926, 0, 0.4208], ["F", "4i", 0.3482, 0, 0.8833]], "relaxed_in": "r²SCAN", "starting_structure": "a calculated one from the Alexandria database"}, "ground_state": {"method": "r²SCAN", "program": "dft", "energy_above_hull_meV_per_atom": 41, "magnetic_order": "none"}, "run_times": {"this_property": ["r²SCAN single point with electric field gradients (9 atoms, 360 k-points): 10 s on 4 vCPUs (AMD EPYC)."]}}